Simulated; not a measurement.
{"formula": "LaBiZnFeO6", "space_group": "Pc", "property": "effective masses", "method": {"name": "r²SCAN+U without spin–orbit coupling or phonons, as the bare bands' conductivity masses, averaged over each edge's carriers at 300 K", "program": "The DFT code and BoltzTraP2 26.3.1"}, "notes": ["A carrier's mass is the harmonic mean over directions.", "The distance to the next band is the least at one k-point, among the states within 0.1 eV of the edge.", "The moments are held in their order, which a real crystal may have lost at 300 K. Another order, even of nearly the same energy, can halve or double a heavy mass.", "These masses can depend strongly on the U, and with the same U two codes differed by a quarter in one of our tests. Real carriers in such a crystal may hop as small polarons, which are left out.", "The remaining notes are on the crystal's structure and ground state.", "In our tests on oxides, the gap in r²SCAN with a U missed measured ones by 0.5 eV on average, and was about as often too wide as too narrow.", "r²SCAN+U can choose the wrong magnetic order, or give one to a crystal that really has none."], "caution": "Some of these results are doubtful; see the notes after them.", "values": {"electron_mass_mₑ": 2.5, "electron_masses_by_direction_mₑ": {"along b": 1.7, "normal to the bc plane": 2.7, "along c": 3.9}, "electron_density_of_states_mass_mₑ": 2.6, "effective_density_of_conduction_states_at_300_K_per_cm3": 1e+20, "distance_to_the_next_conduction_band_of_its_spin_eV": 0.21, "hole_mass_mₑ": 4.4, "hole_masses_by_direction_mₑ": {"at 11° from the normal to the ab plane": 2.0, "at 11° from a": 7.8, "along b": 28}, "hole_density_of_states_mass_mₑ": 7.0, "effective_density_of_valence_states_at_300_K_per_cm3": 4.6e+20, "distance_to_the_next_valence_band_of_its_spin_eV": 0.0}, "structure": {"cell": {"a": 5.479, "b": 6.44, "c": 9.355, "beta": 124.51}, "sites": [["La", "2a", 0, 0.1461, 0], ["Bi", "2a", 0.2295, 0.3253, 0.7398], ["Zn", "2a", 0.4805, 0.1237, 0.4861], ["Fe", "2a", 0.7516, 0.2919, 0.2599], ["O", "2a", 0.0616, 0.0859, 0.3028], ["O", "2a", 0.3661, 0.3896, 0.2014], ["O", "2a", 0.4685, 0.0941, 0.6906], ["O", "2a", 0.5598, 0.2174, 0.0094], ["O", "2a", 0.8198, 0.2111, 0.4888], ["O", "2a", 0.9405, 0.4496, 0.8128]], "relaxed_in": "r²SCAN+U (U = 2.5 eV on Fe)", "starting_structure": "a calculated one from the Alexandria database"}, "ground_state": {"method": "r²SCAN+U", "program": "dft", "energy_above_hull_meV_per_atom": 136, "magnetic_order": "antiferromagnetic"}, "notes_on_the_results": {"notes": ["The gap of these bands, 0.43 eV, is well under HSE06's, 1.01, but HSE06 can overstate the gaps of such compounds, so either may be the nearer.", "The real crystal may be a metal, without these band edges.", "The magnetic cell is twice as large as the crystal's primitive cell. That folds the bands, so the next band can be the same one, brought from another wavevector.", "The remaining notes are on the crystal's structure and ground state.", "The ground state's band edges weren't searched for again with spin–orbit coupling, so its gap with that may be too wide."], "on_the_method": {"known_error": "We have no test on magnets or on bands as narrow as its holes', whose masses depend strongly on the functional and the U, and whose real carriers often hop as small polarons."}}, "run_times": {"this_property": ["r²SCAN+U single point with band energies, 7 runs (40 atoms, 168 k-points, spin-polarised): from 1.8 min (bands at 1 k-point) to 9.0 min (bands at 320 k-points) on 16 vCPUs (AMD EPYC), summing to 38 min.", "BoltzTraP2, band interpolation and Boltzmann transport (40 atoms, 8 bands, 643 irreducible k-points): 19 s on 4 vCPUs (AMD EPYC).", "Together these used 10 vCPU-hours."]}}